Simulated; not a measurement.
{"reaction": "SiH2Me2 → SiMe2 + H2", "what": "Reductive elimination of H–H from dimethylsilane, in the gas", "ligands": {"Me": "methyl"}, "about": "Each species is calculated as one uncharged molecule in vacuum, in its lowest form found, whatever its form in a real solid, liquid or vapour. Molecules are chosen to fill series, and some have never been made.", "series": ["Reductive elimination of H–H from SiH2Z2, in the gas"], "method": {"program": "The DFT code, in Gaussian basis sets, with all electrons and scalar relativity (X2C).", "structures": "Shapes, conformers and spins were searched with the learned potential OrbMol-v2. The lowest few of each spin were then relaxed in PBE0-D3(BJ), which also gave the harmonic vibrations. That used x2c-TZVPPall on C and H, and the energies' basis on other atoms.", "energies": "Single points on those structures, each with a search for lower electronic states, in x2c-TZVPPall (quadruple zeta from K on) with added diffuse functions, and with no counterpoise correction. Open shells are unrestricted, and so is a singlet where that lowers it. Each species has the spin that is lowest in ωB97M-V, which is the main method. ωB97M(2) is a double hybrid.", "CCSD(T)": "On restricted Hartree–Fock orbitals, in x2c-TZVPPall, plus MP2's change on going to x2c-QZVPPall with added diffuse functions. Hf to Hg instead have cc-pwCVTZ-PP and cc-pwCVQZ-PP, with core potentials. The valence is correlated, with any shells just under it, and the rest is frozen. It isn't extrapolated to a complete basis.", "thermal_terms": "An ideal gas at 1 bar, of rigid rotors with PBE0-D3(BJ)'s unscaled harmonic vibrations. The entropy of modes under about 100 cm⁻¹ is damped by Grimme's formula. Only one conformer counts, so entropies and free energies of floppy molecules are rough. All the methods share these terms, and the spin–orbit shift.", "charges_and_bond_orders": "Intrinsic charges and spin populations come from the DFT code's own form of intrinsic atomic orbitals, and bond orders are Wiberg–Mayer indices in similar orbitals.", "spin_orbit_coupling": "Only degenerate radicals' first-order lowering is counted, from their PBE0 orbitals, or for a free atom from the DFT code's built-in PBE atom."}, "check_against_measurements": "On 16 measured enthalpies of reductive elimination (of H2, CH4, SiH4 or a halogen, mostly from groups 13 and 14), ωB97M-V is off by a mean of 11 kJ/mol (3.7%), and passes the marks that were set beforehand. Its changes between like molecules are 14% off, and 16 of the 16 clear ones have the right sign. The other methods' mean errors are PBE0-D3(BJ) 2.6% on 17, r²SCAN-D4 5.1% on 17, ωB97M(2) 2.3%, CCSD(T) 2.1% on 17. Cases that the two ωB97M functionals were probably fitted to don't count for those.", "check_of_the_search": "Of 139 random reactions that were searched again, with 2.5 times the effort and other random starts, 0 of 263 species and 2 of 32 saddles came out over 4 kJ/mol lower. The largest fall in a barrier was 41 kJ/mol (13%). The reaction enthalpies moved by a mean of 0.1 kJ/mol (0.04%). That leaves out 1 whose repeat hadn't ended.", "products_less_reactants": {"enthalpy_at_298_K_kJ_per_mol": {"ωB97M-V": 229.7, "PBE0-D3(BJ)": 242.7, "r²SCAN-D4": 246.0, "ωB97M(2)": 235.1, "CCSD(T)": 231.6}, "agreement": "The 5 values agree on its sign. They span 16 kJ/mol, or 7% of ωB97M-V's.", "its_parts_kJ_per_mol": {"ωB97M-V electronic energy": 245.1, "spin–orbit shift": 0.0, "PBE0-D3(BJ) zero-point energy": -23.9, "heating to 298 K": 8.4}, "PBE0-D3(BJ)_entropy_at_298_K_J_per_mol_K": 135, "ωB97M-V_Gibbs_energy_at_1_bar_kJ_per_mol": {"298 K": 189, "500 K": 162, "700 K": 134}, "D3(BJ)_dispersion's_part_of_PBE0's_value_kJ_per_mol": 1.9}, "barrier": {"path": "One step, in the reactant's spin, in which a hydrogen moves from the centre to the ligand, which leaves. No other mechanism was searched, and one may be faster.", "search": "It's the lowest found in 16 tries with the learned potential OrbMol-v2, refined in PBE0-D3(BJ). It was followed downhill to both sides in PBE0-D3(BJ) too.", "check_against_measurements": "A check on 9 measured activation energies (of β-hydride elimination from alkyls of B, Al and Ga, and of the decay of SiH4, Si2H6 and GeH4) missed its marks, as only 5 gave a saddle in PBE0. With ωB97M-V added for such saddles, 9 of the same cases give one, and ωB97M-V is off by a mean of 10 kJ/mol (6.3%), and most on Si2H6, whose saddle lies under its products. Its changes between like molecules are 83% off, and too few are clear for a verdict.", "from_the_separate_reactants_to_the_saddle_without_tunnelling": {"enthalpy_at_298_K_kJ_per_mol": {"ωB97M-V": 273.6, "PBE0-D3(BJ)": 262.5, "r²SCAN-D4": 260.4, "ωB97M(2)": 282.0, "CCSD(T)": 276.2}, "agreement": "The 5 values agree on its sign. They span 22 kJ/mol, or 8% of ωB97M-V's.", "its_parts_kJ_per_mol": {"ωB97M-V electronic energy": 283.0, "spin–orbit shift": 0.0, "PBE0-D3(BJ) zero-point energy": -9.3, "heating to 298 K": -0.1}, "PBE0-D3(BJ)_entropy_at_298_K_J_per_mol_K": 6, "ωB97M-V_Gibbs_energy_at_1_bar_kJ_per_mol": {"298 K": 272, "500 K": 271, "700 K": 270}, "D3(BJ)_dispersion's_part_of_PBE0's_value_kJ_per_mol": -0.1}, "saddle_in_PBE0-D3(BJ)": {"imaginary_wavenumber_cm⁻¹": 978, "breaking": [{"bond": "Si–H", "length_Å": 1.544, "order": 0.64}, {"bond": "Si–H", "length_Å": 1.693, "order": 0.68}], "forming": [{"bond": "H–H", "length_Å": 1.049, "order": 0.29}], "moving_hydrogen's_intrinsic_charge_e": 0.05, "centre's_intrinsic_charge_e": 0.43, "atoms_Å": "Si 0.000 0.000 0.000; H 0.565 -1.576 -0.253; H -0.325 -1.315 -0.742; C -0.006 -0.296 1.871; H 0.978 -0.525 2.282; H -0.689 -1.112 2.116; H -0.385 0.598 2.369; C 1.651 0.696 -0.615; H 1.598 1.787 -0.609; H 1.821 0.391 -1.649; H 2.507 0.393 -0.013"}}, "rates": {"method": "Transition-state theory for this one path, with no tunnelling or recrossing. It's capped where the step or its reverse would outrun the collisions of hard spheres 5 Å across. It's the forward rate alone, in the high-pressure limit, so a small molecule at a reactor's pressure can be far slower, and a surface far faster. The rates aren't checked against measurements, and an error of 10 kJ/mol changes one 8-fold at 300 °C. The methods share their entropies, whose error can be tenfold too, and isn't in the spread.", "200 °C": {"log10_of_the_rate_per_s": {"ωB97M-V": -16.9, "PBE0-D3(BJ)": -15.7, "r²SCAN-D4": -15.4, "ωB97M(2)": -17.8, "CCSD(T)": -17.2}, "spread_across_methods_in_powers_of_ten": 2.4, "in_ωB97M-V": {"set_by": "the saddle", "ΔH_kJ_per_mol": 273, "log10_of_the_prefactor_of_exp(−ΔH/RT)_per_s": 13.2}}, "300 °C": {"log10_of_the_rate_per_s": {"ωB97M-V": -11.6, "PBE0-D3(BJ)": -10.6, "r²SCAN-D4": -10.4, "ωB97M(2)": -12.3, "CCSD(T)": -11.8}, "spread_across_methods_in_powers_of_ten": 2.0, "in_ωB97M-V": {"set_by": "the saddle", "ΔH_kJ_per_mol": 273, "log10_of_the_prefactor_of_exp(−ΔH/RT)_per_s": 13.3}}, "400 °C": {"log10_of_the_rate_per_s": {"ωB97M-V": -7.8, "PBE0-D3(BJ)": -7.0, "r²SCAN-D4": -6.8, "ωB97M(2)": -8.5, "CCSD(T)": -8.0}, "spread_across_methods_in_powers_of_ten": 1.7, "in_ωB97M-V": {"set_by": "the saddle", "ΔH_kJ_per_mol": 272, "log10_of_the_prefactor_of_exp(−ΔH/RT)_per_s": 13.3}}}, "species": [{"species": "SiH2Me2", "name": "dimethylsilane", "formula": "C2H8Si", "spin": "singlet", "starts_relaxed": {"by the learned potential": 16, "by DFT, until clearly higher": 1}, "in_PBE0-D3(BJ)": {"bonds_to_the_centre": [{"ligand": "H", "count": 2, "distances_Å": {"Si–H": 1.491}, "bond_order": 0.94, "relaxed_force_constant_N_per_m": 275, "ligand's_intrinsic_charge_e": -0.14}, {"ligand": "Me", "count": 2, "distances_Å": {"Si–C": 1.871}, "bond_order": 0.93, "relaxed_force_constant_N_per_m": 288, "ligand's_intrinsic_charge_e": -0.28}], "angles_degrees": {"C–Si–C": [111], "C–Si–H": [110], "H–Si–H": [107]}, "centre's_charge_e": {"intrinsic": 0.84, "Bader": 2.77}, "dipole_moment_D": 0.8, "highest_filled_level_eV": -8.82, "orbital_gap_eV": 8.66, "zero_point_energy_kJ_per_mol": 236.2, "entropy_at_298_K_J_per_mol_K": 297, "strongest_harmonic_infrared_bands_[cm⁻¹,km/mol]": [[877, 70], [920, 219], [956, 93], [1276, 45], [2192, 272]], "atoms_Å": "Si 0.000 0.000 0.000; H 0.494 -1.394 -0.186; H -1.256 0.135 -0.792; C -0.367 0.297 1.811; H 0.536 0.181 2.414; H -1.112 -0.409 2.181; H -0.752 1.306 1.969; C 1.277 1.207 -0.643; H 0.927 2.236 -0.537; H 1.488 1.031 -1.699; H 2.215 1.111 -0.091"}}, {"species": "SiMe2", "name": "dimethylsilicon", "formula": "C2H6Si", "spin": "singlet", "spins_tried": ["singlet", "triplet"], "starts_relaxed": {"by the learned potential": 22, "by DFT, until clearly higher": 2}, "in_PBE0-D3(BJ)": {"bonds_to_the_centre": [{"ligand": "Me", "count": 2, "distances_Å": {"Si–C": 1.896}, "bond_order": 0.97, "relaxed_force_constant_N_per_m": 244, "ligand's_intrinsic_charge_e": -0.29}], "angles_degrees": {"C–Si–C": [98]}, "centre's_charge_e": {"intrinsic": 0.58, "Bader": 1.42}, "dipole_moment_D": 1.38, "highest_filled_level_eV": -5.96, "orbital_gap_eV": 3.87, "zero_point_energy_kJ_per_mol": 186.0, "entropy_at_298_K_J_per_mol_K": 302, "strongest_harmonic_infrared_bands_[cm⁻¹,km/mol]": [[660, 67], [857, 43], [1235, 25], [1244, 35], [3083, 24]], "atoms_Å": "Si 0.000 0.000 0.000; C -0.347 1.862 0.083; H 0.458 2.289 0.701; H -1.287 2.110 0.584; H -0.305 2.357 -0.888; C -0.644 -0.457 1.724; H -0.388 0.280 2.492; H -0.342 -1.452 2.053; H -1.741 -0.457 1.646"}}, {"species": "H2", "name": "hydrogen", "formula": "H2", "smiles": "[H][H]", "spin": "singlet"}], "run_times": ["search over shapes, conformers and spins, with the learned potential OrbMol-v2, 3 runs (2 to 11 atoms): 10 to 21 s each on 4 vCPUs (AMD EPYC).", "PBE0-D3(BJ) relaxations and vibrations, in the DFT code, 3 runs (2 to 11 atoms): 3 to 17 s each on 4 vCPUs (AMD EPYC).", "single points in four functionals, with PBE0's charges and bond orders, in the DFT code, 4 runs (2 to 11 atoms): 10 to 58 s each on 4 vCPUs (AMD EPYC).", "CCSD(T) in a triple-zeta basis, and MP2 in a quadruple-zeta one, in the DFT code, 3 runs (9 to 11 atoms): 9 to 19 s each on 8 vCPUs (AMD EPYC).", "CCSD(T) in a triple-zeta basis, and MP2 in a quadruple-zeta one, in the DFT code (2 atoms): 3 s on 4 vCPUs (AMD EPYC).", "search for the saddle point, with the learned potential OrbMol-v2 (11 atoms): 91 s on 4 vCPUs (AMD EPYC).", "PBE0-D3(BJ) saddle search and vibrations, in the DFT code (11 atoms): 78 s on 4 vCPUs (AMD EPYC)."]}